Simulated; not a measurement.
{"property": "binding energies and charge levels of a defect pair", "host": "α-quartz SiO₂", "formula": "SiO2", "space_group": "P3_221", "defect": "B on a site of Si next to C on a site of Si", "symbol": "B_Si–C_Si", "method": "The defects' values and the gaps are calculated by DFT, and not measured. The main ones are the hybrid HSE06's, with PBE0's and r²SCAN's beside them where those were obtained. The program is the DFT code, a plane-wave PAW code, at 420 eV, with one mean-value k-point in each supercell. In every functional the cell is held at r²SCAN's lattice, and the host's sites and the distances between them are r²SCAN's. At each charge r²SCAN relaxed many starts in the small cell (sites, bonds made or broken, spins and random moves), and the best of those in the main cell. HSE06 then relaxed the best few at the charges that might be stable, with further starts where a carrier might settle on one atom. PBE0, whose gap is wider, relaxed HSE06's lowest states again. Charged cells have Kumagai and Oba's correction (Phys. Rev. B 89, 195205), by our own code, with the static permittivity. Band edges are the perfect crystal's in the same functional, a hybrid's from a coarse mesh plus r²SCAN's change to a fine one, and they aren't shifted to the measured gap. As a check of the size, r²SCAN's lowest structures were relaxed again in the large cell. There is no spin–orbit coupling, dispersion term or vibrational energy. Each run's spin is collinear and fixed. Open shells with no net spin were tried only on dangling bonds in a covalent crystal, or where some moments had turned over by themselves. Holes on separate anions were mostly tried only with parallel spins, so their net spin is undecided.", "known_error": "Against 60 measured levels of pairs, most of them in Si and none a deep one in an oxide, this method's HSE06 missed by 0.09 eV on average and by at most 0.42, so close levels or spins may be in the wrong order, and 14 of the 60 came out metastable or at or beyond a band's edge. Against 18 measured binding energies HSE06 missed by 0.21 eV on average and by at most 0.74, nearly always binding too strongly. Other functionals' values weren't checked against measurements. Levels in wide-gap oxides and nitrides are probably less sure, since they move with the share of exact exchange. The large cell moved about 95% of r²SCAN's levels and bindings by 0.09 eV or less, though it tends to move a layered host's further. Searching 61 defects again, with three times the random moves, found a lower state in HSE06 for 5 of them, by 0.2 to 0.5 eV, and at 7 of 183 stable charges.", "definitions": "The two parts are nearest neighbours of their kinds of site, and an interstitial lies beside its partner or on an atom beside it. A binding energy is the separate parts' energy less the pair's, so it's positive where they attract. At a fixed charge the parts share it in the cheapest way that their counted states allow, which may leave a hole (h⁺) or an electron (e⁻) to the crystal. At a given Fermi level each has its own stable charge, and electrons come and go at that level. A neutral defect is the lowest of its neutral state and its charged ones with their carriers given to the crystal, at the band's edge or self-trapped. Each charge has the lowest sites, shape and spin that were found for it, so a level may join states on unlike sites. Levels are thermodynamic. Stable charges, structures and unlabelled values are HSE06's. A level at or just beyond an edge is of a localised state, and may lie inside the real gap, above all where HSE06's is too narrow. Another functional's values are for the same charges, from its own valence band, and may lie outside its own gap. They're left out where no such state was obtained in it, or its lowest isn't counted. A state isn't counted if a carrier has over 30% of its weight spread on the far half of the atoms, so shallow, hydrogen-like levels are missing, and such a donor or acceptor shows as charged across the gap. Nor is one in which the host breaks down at an extreme charge, by joining its anions with more holes than the parts bring or by further atoms leaving their sites, though most that have a milder charge's shape do count, as do most pairs with v_O at +2. Such states weren't searched in full. A state's energy is its cell's less the perfect cell's, with its electrons exchanged at the valence band's top and no reservoir for its atoms. Its nearest atoms are in Å from its middle. An atom's moment is the spin in its share of the cell, which can be a neighbour's dangling bond's. A small v is a vacancy.", "notes_with_values_in_HSE06_unless_they_name_another_method": ["Some of these results are doubtful; see the notes after them."], "band_gap_eV": {"HSE06": 7.78, "PBE0": 8.55, "r2SCAN": 6.6}, "binding_energies": {"at_fixed_charge": [{"reaction": "B_Si(0) + C_Si(+1) → B_Si–C_Si(+1)", "doubt": "Undecided, since in HSE06 it would move by +1.2 eV with the rearranged states that aren't counted.", "binding_eV": {"HSE06": 0.93, "PBE0": 0.92, "r2SCAN": 0.96, "r2SCAN_in_the_large_cell": 0.91}}, {"reaction": "B_Si(0) + C_Si(0) → B_Si–C_Si(0)", "binding_eV": {"HSE06": 1.0, "PBE0": 1.0, "r2SCAN": 0.99, "r2SCAN_in_the_large_cell": 0.91}}, {"reaction": "B_Si(-1) + C_Si(0) → B_Si–C_Si(-1)", "binding_eV": {"HSE06": -0.16, "PBE0": -0.16, "r2SCAN": -0.13, "r2SCAN_in_the_large_cell": -0.05}}], "by_fermi_level_in_HSE06": [{"fermi_level": "the valence band's top", "reaction": "B_Si(+1) + C_Si(+1) + e⁻ → B_Si–C_Si(+1)", "doubt": "Undecided, since in HSE06 it would move by +0.4 eV with the rearranged states that aren't counted.", "binding_eV": {"HSE06": 0.67}}, {"fermi_level": "mid-gap", "reaction": "B_Si(-1) + C_Si(0) → B_Si–C_Si(-1)", "binding_eV": {"HSE06": -0.16}}, {"fermi_level": "the conduction band's bottom", "reaction": "B_Si(-1) + C_Si(-2) → B_Si–C_Si(-1) + 2 e⁻", "doubt": "Undecided, since in HSE06 it would move by -0.5 eV with the rearranged states that aren't counted.", "binding_eV": {"HSE06": -0.49}}], "between_neutral_defects_in_HSE06": {"binding_eV": {"HSE06": 1.0}, "with_their_carriers_in_the_crystal": []}}, "stable_charges_in_HSE06": [1, 0, -1], "charge_transition_levels": [{"transition": "(+1/0)", "above_valence_band_eV": {"HSE06": 0.73, "PBE0": 1.12, "r2SCAN": 0.03, "r2SCAN_in_the_large_cell": 0.03}, "below_conduction_band_in_HSE06_eV": 7.05}, {"transition": "(0/-1)", "above_valence_band_eV": {"HSE06": 3.05, "PBE0": 3.46, "r2SCAN": 2.29, "r2SCAN_in_the_large_cell": 2.14}, "below_conduction_band_in_HSE06_eV": 4.73}], "parts_alone": {"B_Si": {"stable_charges_in_HSE06": [1, 0, -1], "charge_transition_levels": [{"transition": "(+1/0)", "above_valence_band_eV": {"HSE06": 0.26, "PBE0": 0.63, "r2SCAN": -0.12, "r2SCAN_in_the_large_cell": -0.11}, "below_conduction_band_in_HSE06_eV": 7.52}, {"transition": "(0/-1)", "above_valence_band_eV": {"HSE06": 1.89, "PBE0": 2.29, "r2SCAN": 1.17, "r2SCAN_in_the_large_cell": 1.18}, "below_conduction_band_in_HSE06_eV": 5.89}]}, "C_Si": {"stable_charges_in_HSE06": [1, 0, -2], "charge_transition_levels": [{"transition": "(+1/0)", "above_valence_band_eV": {"HSE06": 0.8, "PBE0": 1.2, "r2SCAN": 0.06, "r2SCAN_in_the_large_cell": 0.04}, "below_conduction_band_in_HSE06_eV": 6.98}, {"transition": "(0/-2)", "above_valence_band_eV": {"HSE06": 7.62, "PBE0": 8.01, "r2SCAN": 6.61, "r2SCAN_in_the_large_cell": 6.65}, "below_conduction_band_in_HSE06_eV": 0.16}], "levels_of_metastable_charges_between": [{"transition": "(-1/-2)", "above_valence_band_eV": {"HSE06": 7.36, "PBE0": 7.76, "r2SCAN": 6.46, "r2SCAN_in_the_large_cell": 6.46}, "below_conduction_band_in_HSE06_eV": 0.42}]}}, "states": [{"method": "HSE06", "charge": 2, "stable_for_fermi_levels_eV": null, "net_spin_μB": 3, "structure": "One C lies 0.77 Å from a 4-fold site of Si, with 3 O at 1.27 to 1.28 Å. One B lies 0.33 Å from a 4-fold site of Si, with 4 O at 1.40 to 1.50 Å. Those two atoms are 4.10 Å apart. Its largest moments, in μB, are 1.46 on O, 0.49 on O, 0.48 on O and 0.41 on O.", "energy_eV": {"HSE06": 875.993}, "of_which_Kumagai_Oba_correction_eV": 1.148}, {"method": "HSE06", "charge": 1, "stable_for_fermi_levels_eV": [0.0, 0.73], "net_spin_μB": 2, "structure": "One C lies 0.75 Å from a 4-fold site of Si, with 3 O at 1.27 to 1.28 Å. One B lies 0.36 Å from a 4-fold site of Si, with 4 O at 1.39 to 1.52 Å. Those two atoms are 4.08 Å apart. Its largest moments, in μB, are 1.47 on O and 0.40 on O.", "energy_eV": {"HSE06": 875.386}, "of_which_Kumagai_Oba_correction_eV": 0.24, "nearest_atoms": ["C 0.79 -1.43 -1.22", "B -0.79 1.43 1.22", "O 1.16 -0.54 -2.04", "O 1.41 -1.58 -0.11", "O -0.22 -2.17 -1.49", "O -1.71 0.83 2.08", "O 0.53 1.59 1.66", "O -1.25 2.55 0.38", "O -0.71 0.61 -0.06"], "next_state_found": {"method": "HSE06", "higher_by_eV": {"HSE06": 0.09}, "net_spin_μB": 2, "structure": "One B lies 0.64 Å from a 4-fold site of Si, with 3 O at 1.36 to 1.37 Å. One C lies 0.80 Å from a 4-fold site of Si, with 3 O at 1.26 to 1.28 Å. Those two atoms are 3.98 Å apart. Its largest moments, in μB, are 0.93 on O and 0.87 on O."}}, {"method": "HSE06", "charge": 0, "stable_for_fermi_levels_eV": [0.73, 3.05], "net_spin_μB": 1, "structure": "One B lies 0.60 Å from a 4-fold site of Si, with 3 O at 1.36 to 1.37 Å. One C lies 0.80 Å from a 4-fold site of Si, with 3 O at 1.19 to 1.34 Å. Those two atoms are 3.81 Å apart. Its largest moments, in μB, are 0.93 on O.", "energy_eV": {"HSE06": 876.118}, "of_which_Kumagai_Oba_correction_eV": 0, "nearest_atoms": ["B -0.35 1.19 1.44", "C 0.35 -1.19 -1.44", "O -0.17 -0.37 -0.75", "O -0.12 -2.43 -1.53", "O 1.44 -0.99 -2.18", "O -0.79 2.11 0.53", "O 0.99 1.11 1.69", "O -1.21 0.43 2.18", "O 1.82 -2.02 0.56"], "next_state_found": {"method": "HSE06", "higher_by_eV": {"HSE06": 0.09}, "net_spin_μB": 1, "structure": "One B lies 0.63 Å from a 4-fold site of Si, with 3 O at 1.36 to 1.37 Å. One C lies on a 4-fold site of Si, with 4 O at 1.37 to 1.38 Å. Those two atoms are 3.89 Å apart. Its largest moments, in μB, are 0.87 on O and 0.10 on O."}}, {"method": "HSE06", "charge": -1, "stable_for_fermi_levels_eV": [3.05, 7.78], "net_spin_μB": 0, "structure": "One B lies on a 4-fold site of Si, with 4 O at 1.46 to 1.54 Å. One C lies on a 4-fold site of Si, with 4 O at 1.32 to 1.43 Å. Those two atoms are 2.69 Å apart.", "energy_eV": {"HSE06": 879.173}, "of_which_Kumagai_Oba_correction_eV": 0.448, "nearest_atoms": ["B 0.59 -0.92 0.79", "C -0.59 0.92 -0.79", "O 0.14 0.44 0.21", "O -1.45 -0.01 -1.39", "O -1.44 1.96 -0.36", "O 0.24 1.46 -1.83", "O 0.72 -1.91 -0.27", "O -0.36 -1.39 1.79", "O 1.87 -0.67 1.46"], "next_state_found": {"method": "HSE06", "higher_by_eV": {"HSE06": 0.05}, "net_spin_μB": 0, "structure": "One B lies on a 4-fold site of Si, with 4 O at 1.44 to 1.55 Å. One C lies on a 4-fold site of Si, with 4 O at 1.32 to 1.43 Å. Those two atoms are 2.71 Å apart."}}, {"method": "HSE06", "charge": -2, "stable_for_fermi_levels_eV": null, "net_spin_μB": 1, "structure": "One B lies on a 4-fold site of Si, with 4 O at 1.45 to 1.50 Å. One C lies between the sites, with 3 O at 1.33 to 1.41 Å. A 4-fold site of Si is empty, 3.10 Å from the B and 1.16 Å from the C. Those two atoms are 2.48 Å apart. Of the host's other atoms, these have drawn together: Si–O from 3.53 to 1.88 Å. Its largest moments, in μB, are 0.66 on C.", "energy_eV": {"HSE06": 887.404}, "of_which_Kumagai_Oba_correction_eV": 1.575}, {"method": "HSE06", "charge": -3, "stable_for_fermi_levels_eV": null, "net_spin_μB": 0, "structure": "One B lies 0.34 Å from a 4-fold site of Si, with 4 O at 1.42 to 1.56 Å. One C lies between the sites, with 2 O at 1.25 to 1.32 Å and 1 Si at 2.10 Å. A 4-fold site of Si is empty, 3.36 Å from the B and 2.04 Å from the C. Those two atoms are 2.32 Å apart.", "energy_eV": {"HSE06": 894.822}, "of_which_Kumagai_Oba_correction_eV": 3.355}], "search": {"charges_tried": [-5, -4, -3, -2, -1, 0, 1, 2, 3], "r2SCAN_relaxations_in_the_small_cell": 525, "r2SCAN_relaxations_in_the_main_cell": 76, "HSE06_relaxations": 35}, "host_crystal": {"lattice": "relaxed in r²SCAN", "primitive_cell_Å": ["4.9208 0.0000 0.0000", "-2.4604 4.2615 0.0000", "0.0000 0.0000 5.4165"], "atoms_Å": ["Si 2.3079 0.0000 3.6110", "Si -1.1539 1.9987 1.8055", "Si 1.3064 2.2628 0.0000", "O -1.0889 3.1153 2.9720", "O 0.3069 1.7608 1.1665", "O 0.7820 3.6469 4.7775", "O 3.2424 0.6146 2.4444", "O 1.3715 1.1462 4.2499", "O 2.7673 2.5007 0.6389"], "static_permittivity_in_r2SCAN_xx_yy_zz": [4.4, 4.4, 4.6], "supercells": {"small": {"atoms": 72, "nearest_image_Å": 10.1}, "main": {"atoms": 144, "nearest_image_Å": 13, "matrix": [[-2, 1, 0], [-2, -3, 0], [2, 1, 2]], "k_point": [0.23, -0.23, -0.25]}, "large": {"atoms": 288, "nearest_image_Å": 16.9}}}, "notes_on_the_results": {"notes_with_values_in_HSE06_unless_they_name_another_method": ["B_Si–C_Si(-3) has a state in which atoms of the host have left their sites, which isn't counted, whether the host or a guest holds the further electrons. It would lie under the more positive charges for a Fermi level above 7.60 eV.", "B_Si–C_Si(+1) has a state in which atoms of the host have joined or left their sites, which isn't counted, whether the host or a guest holds the further holes. It would lie under the less positive charges for a Fermi level below 1.94 eV. The state that is given lies 1.21 eV above it.", "B_Si–C_Si(+2) has a state in which atoms of the host have joined or left their sites, which isn't counted, whether the host or a guest holds the further holes. It would lie under the less positive charges for a Fermi level below 1.26 eV.", "B_Si(+2) has a state in which atoms of the host have joined or left their sites to take the further holes, which isn't counted. It would lie under the less positive charges for a Fermi level below 0.50 eV.", "C_Si(-2) has more electrons than such parts usually hold, near the conduction band, so some may be the host's own.", "C_Si(-2) has a state in which atoms of the host have left their sites, which isn't counted, whether the host or a guest holds the further electrons. It would lie under the more positive charges for a Fermi level above 7.39 eV. The state that is given lies 0.45 eV above it.", "C_Si(+2) has a state in which atoms of the host have joined or left their sites, which isn't counted, whether the host or a guest holds the further holes. It would lie under the less positive charges for a Fermi level below 0.59 eV."]}, "run_times": ["search of many r²SCAN relaxations, four at a time, in the small cell, 11 runs (72 atoms): 672 to 1,732 s each on 16 vCPUs (AMD EPYC).", "r²SCAN relaxation, in the main cell, 77 runs: 29 to 305 s each on 8 vCPUs (AMD EPYC, Intel Xeon).", "HSE06 band edges, in the primitive cell (9 atoms): 14 s on 32 vCPUs (AMD EPYC).", "r²SCAN band edges, in the primitive cell, 2 runs (9 atoms): 5 to 16 s each on 32 vCPUs (AMD EPYC).", "HSE06 relaxation, in the main cell, 36 runs: 5 to 24 s each on one H100.", "r²SCAN relaxation, in the large cell: 27 s on 32 vCPUs (AMD EPYC).", "r²SCAN relaxation, in the large cell, 4 runs: 6 to 31 s each on one H100.", "PBE0 relaxation, in the main cell, 5 runs: 6 to 9 s each on one H100.", "PBE0 band edges, in the primitive cell (9 atoms): 12 s on 32 vCPUs (AMD EPYC)."]}